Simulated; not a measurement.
{"formula": "Cu2ScAlO4", "space_group": "P-3m1", "property": "refractive index and optical absorption", "method": {"name": "r²SCAN by independent particles, moved to HSE06's gap, without excitons, local fields, phonons or spin–orbit coupling", "program": "dft", "known_error": "In our tests on 54 crystals with direct gaps over 1.2 eV, it missed the refractive index measured below the gap by 3% on average, while Abbe numbers were about a quarter too high, and absorption near the edge was often only half the measured."}, "notes": ["The onsets share the error of HSE06's gap. In our tests on 80 compounds of Cu or Ag, HSE06 missed the measured gap by 0.35 eV on average, and was usually too narrow.", "The remaining notes are on the crystal's structure and ground state.", "r²SCAN binds monovalent Cu in oxides too weakly against divalent Cu and the metal, by about 0.1 eV for each Cu atom in our test against measurement. So it makes Cu₂O unstable against CuO and Cu, though the real one is stable.", "r²SCAN puts Cu's and Ag's filled d levels too high, so such a compound's gap is typically 0.8 to 1.5 eV too narrow, and can close."], "values": {"refractive_index_at_long_wavelengths": 2.17, "electronic_permittivity": 4.72, "refractive_index_at_589_nm": 2.27, "refractive_index_at_589_nm_by_polarisation": {"across c": 2.35, "along c": 2.11}, "birefringence_at_long_wavelengths": 0.189, "birefringence_at_589_nm": 0.246, "abbe_number": 15, "onset_of_direct_absorption_at_1_per_μm_eV": 3.64, "onset_above_band_gap_eV": 0.24, "onset_of_direct_absorption_at_10_per_μm_eV": 3.66, "direct_absorption_at_589_nm_per_μm": 0, "efficiency_of_an_ideal_solar_cell_0.5_μm_thick_by_direct_absorption_percent": 0.7}, "structure": {"cell": {"a": 3.029, "c": 11.388}, "sites": [["Cu", "2d", "1/3", "2/3", 0.257], ["Sc", "1a", 0, 0, 0], ["Al", "1b", 0, 0, 0.5], ["O", "2d", "1/3", "2/3", 0.0964], ["O", "2d", "1/3", "2/3", 0.4197]], "relaxed_in": "r²SCAN", "starting_structure": "a calculated one from the Open Quantum Materials Database"}, "ground_state": {"method": "r²SCAN", "program": "dft", "energy_above_hull_meV_per_atom": 83, "magnetic_order": "none"}, "notes_on_the_results": {"notes": ["Every transition is moved up by 1.18 eV, which makes the least direct gap 3.64 eV, as in HSE06. The band gap in HSE06 is 3.39 eV, and without phonons nothing is absorbed between the two.", "The transition across r²SCAN's least direct gap, at M, is allowed: its Kane energy 2|p|²/m is 1.30 eV, as a mean over polarisations (1.9 across c and 0.20 along c).", "Up to 11 eV, the mean ε₂, smoothed, has peaks of 8.3 at 5.2 eV, 3.2 at 7.5 eV and 3.3 at 9.0 eV."]}, "run_times": {"this_property": ["HSE06 single point with band energies (8 atoms, 128 k-points, bands at 3 k-points): 14 s on 16 vCPUs (AMD EPYC).", "r²SCAN single point with independent-particle optics, 2 runs (8 atoms, 225 k-points): 8 s (1 k-point for the optics, 17 empty bands) and 77 s (27 empty bands) on 4 vCPUs (AMD EPYC).", "Together these used 9.4 vCPU-minutes."]}}